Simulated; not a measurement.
{"formula": "Nb3Si2", "space_group": "P4/mbm", "property": "orbital make-up of the electronic states", "method": {"name": "r²SCAN, with Löwdin's projections of the states", "program": "our DFT code", "known_error": "In our tests on 61 crystals, our DFT code and VASP agreed within 0.05 eV on a centre and 1 point on a share nine times in ten, but another choice of orbitals often changes a share by 10 to 60% of itself, and typically moves a centre by 0.1 eV, or by 0.3 for an early metal's d and 0.7 for a metal's p."}, "notes": ["Our DFT code projects the states on free atoms' orbitals, made orthogonal by Löwdin's method, and our own script averages over energy, so counts and shares are approximate.", "A shell's centre is the mean energy of the middle 80% of its filled states, over all its element's atoms, and its marks are the means around their 10% and 90% points. Its count includes its share of the bonds, so a formally empty shell has one too.", "Energies are from the Fermi level, and states are counted down to −17 eV. A shell may have gaps between its marks, so its centre is a mean and needn't be a level. Weight in a distant band can pull a mark far out, and the centre too.", "Densities of states are of both spins, and are converged to about 5%, except beside narrow peaks and in dips. Those at the Fermi level are averaged over about 0.1 eV, so beside a steep edge they take in its tail.", "The rest of the states lies in shells that aren't named, such as most elements' outer s, or in no orbital, as between the atoms. Most metals' empty p shells aren't projected on, so their neighbours' counts and shares take in part of that weight."], "structure": {"cell": {"a": 6.732, "c": 3.503}, "sites": [["Nb", "2a", 0, 0, 0], ["Nb", "4h", 0.1718, 0.6718, 0.5], ["Si", "4g", 0.3729, 0.8729, 0]], "relaxed_in": "r²SCAN", "starting_structure": "a calculated one from the Materials Project"}, "values": {"filled_shells": {"Nb 4d": {"electrons_per_atom": 4.4, "centre_eV": -2.78, "lower_mark_eV": -6.2, "upper_mark_eV": -0.8}, "Si 3p": {"electrons_per_atom": 2.8, "centre_eV": -4.18, "lower_mark_eV": -7.0, "upper_mark_eV": -2.2}}, "states_at_the_fermi_level_per_eV_per_atom": 0.66, "mean_states_per_eV_per_atom_in_ranges_from_the_fermi_level": {"−1.5 to 0 eV": 0.43, "−0.3 to 0 eV": 0.53, "0 to 0.3 eV": 0.59, "0 to 1.5 eV": 0.61}, "shares_at_the_fermi_level_percent": {"Nb 4d": 87, "Si 3p": 8, "the rest": 5}, "states_at_the_fermi_level_per_eV_per_atom_of_its_element": {"Nb 4d": 0.96, "Si 3p": 0.12}}, "ground_state": {"method": "r²SCAN", "program": "our DFT code", "energy_above_hull_meV_per_atom": 16, "magnetic_order": "none"}, "notes_on_the_results": {"notes": ["Within 1.5 eV of the Fermi level the density of states, per eV and atom and averaged over about 0.1 eV, is highest (0.81) at the lower end of that range. Within 1.5 eV of the Fermi level it is lowest (0.27) at −0.40 eV."]}, "run_times": {"this_property": ["Our DFT code, r²SCAN single point with density of states (10 atoms, 360 k-points, 1,900-point k-mesh for the density of states): 10 s on 16 vCPUs (AMD EPYC)."]}}